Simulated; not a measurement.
{"formula": "Cs2SiTe2Se", "space_group": "C2/m", "property": "electric field gradients and quadrupole couplings", "method": {"name": "r²SCAN+rVV10", "program": "dft", "known_error": "In our tests on 74 crystals, 83 quadrupole couplings of various elements lay typically 10% from the measured ones, and within 25% four times in five, though small ones can be far off."}, "notes": ["The gradients are for atoms at rest. Vzz is the tensor's principal value of largest size. A coupling is the size of eQVzz/h, for the isotope's tabulated quadrupole moment Q (Stone, IAEA, INDC(NDS)-0833, 2021). A site's number counts its element's sites in the structure's order.", "Spin–orbit coupling is left out, which can move the gradients at and beside Te. In our tests it moved some heavy elements' by next to nothing, and Bi's in Bi₂Se₃ by over half.", "The remaining notes are on the crystal's structure and ground state.", "The gap in r²SCAN+rVV10 is typically 20 to 30% too narrow, by our tests."], "values": {"sites": {"Cs1": {"Vzz_1e21_V_per_m2": 6.64, "asymmetry": 0.47, "Vzz_axis": "at 35° to its shortest bond (to Te)", "isotope": "133Cs", "quadrupole_coupling_size_MHz": 0.551, "highest_NQR_line_MHz": 0.115}, "Cs2": {"Vzz_1e21_V_per_m2": 5.26, "asymmetry": 0.51, "Vzz_axis": "at 42° to its shortest bond (to Te)", "isotope": "133Cs", "quadrupole_coupling_size_MHz": 0.436, "highest_NQR_line_MHz": 0.091}, "Si": {"Vzz_1e21_V_per_m2": -2.75, "asymmetry": 0.73}, "Te1": {"Vzz_1e21_V_per_m2": 51.8, "asymmetry": 0.14}, "Te2": {"Vzz_1e21_V_per_m2": 54.4, "asymmetry": 0.09}, "Se": {"Vzz_1e21_V_per_m2": -30.7, "asymmetry": 0.47}}}, "structure": {"cell": {"a": 14.877, "b": 7.654, "c": 10.807, "beta": 125.78}, "sites": [["Cs", "4i", 0.0831, 0, 0.3466], ["Cs", "4i", 0.2825, 0, 0.172], ["Si", "4i", 0.393, 0, 0.8271], ["Te", "4i", 0.2056, 0, 0.7655], ["Te", "4i", 0.4023, 0, 0.6078], ["Se", "4g", 0, 0.2731, 0]], "relaxed_in": "r²SCAN+rVV10", "starting_structure": "a calculated one from the Open Quantum Materials Database"}, "ground_state": {"method": "r²SCAN+rVV10", "program": "dft", "energy_above_hull_meV_per_atom": 1, "magnetic_order": "none"}, "run_times": {"this_property": ["r²SCAN+rVV10 single point with electric field gradients (12 atoms, 96 k-points): 17 s on 16 vCPUs (Intel Xeon)."]}}